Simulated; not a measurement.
{"formula": "Ga2S3", "space_group": "Cc", "property": "relaxed structure and ground state", "method": {"name": "SCAN", "program": "VASP 6.6.1", "in_general": "The crystal is relaxed with density functional theory in VASP, a plane-wave PAW code, using SCAN, a meta-GGA functional, with spin. DFT starts from a learned potential's guess (PET-MAD or PET-OMat) where that lies near the starting structure, and from the starting structure too where the guess goes far. A few collinear magnetic orders are tried wherever a moment survives, and the relaxation keeps the starting symmetry unless such an order lowers it. All this is at 0 K, for perfectly ordered crystals, without zero-point energy, spin–orbit coupling, a Hubbard U or long-range dispersion forces. VASP gives the energies, forces and stresses, and our own optimiser moves the atoms and the cell, with the stress corrected for the finite cutoff."}, "structure": {"cell": {"a": 11.21, "b": 6.45, "c": 7.051, "beta": 121.1}, "sites": [["Ga", "4a", 0, 0.0668, 0], ["Ga", "4a", 0.1579, 0.4031, 0.4899], ["S", "4a", 0.0285, 0.4133, 0.1067], ["S", "4a", 0.2025, 0.0891, 0.6327], ["S", "4a", 0.3626, 0.412, 0.1162]], "relaxed_in": "SCAN", "starting_structure": "a measured one from the Crystallography Open Database", "before_relaxation": {"space_group": "Cc", "cell": {"a": 11.107, "b": 6.395, "c": 7.021, "beta": 121.17}, "sites": [["Ga", "4a", 0, 0.0679, 0], ["Ga", "4a", 0.1581, 0.4023, 0.4905], ["S", "4a", 0.0262, 0.416, 0.1072], ["S", "4a", 0.2053, 0.0861, 0.6318], ["S", "4a", 0.3625, 0.4075, 0.1157]]}}, "values": {"volume_Å3_per_atom": 21.83, "density_g_per_cm3": 3.59, "formation_energy_eV_per_atom": -0.771, "band_gap_eV": 2.27, "least_direct_gap_eV": 2.27, "magnetic_order": "none"}, "measured": ["Measured at 294 K: a = 11.107 Å, b = 6.395 Å, c = 7.021 Å and β = 121.17° (Zeitschrift für Kristallographie - New Crystal Structures 216, 327, 2001; COD 8101056). The relaxed volume is 2.3% larger. In the measured cell, the relaxed fractional coordinates put every atom within 0.04 Å of its measured place."], "notes_on_the_results": {"notes": ["Relaxed Ga₂S₃: space group Cc, 10 atoms in the primitive cell, 21.83 Å³ per atom, 3.59 g/cm³", "Neighbours: Ga1 has 4 S (1 at 2.20, 1 at 2.31 and 2 at 2.33 Å) [GaS₄ tetrahedron, angles 103 to 116°]. Ga2 has 4 S (1 at 2.20, 2 at 2.32 and 1 at 2.33 Å) [GaS₄ tetrahedron, angles 106 to 115°]. S1 has 3 Ga (1 at 2.32 and 2 at 2.33 Å). S2 has 2 Ga at 2.20 Å (107° apart). S3 has 3 Ga (1 at 2.31, 1 at 2.32 and 1 at 2.33 Å). The shortest Ga–Ga distance is 3.53 Å.", "Formation energy: −0.771 eV per atom, from α-Ga (space group Cmce) and orthorhombic S₈ (space group Fddd).", "Magnetism: no moments survive from a start with parallel spins.", "Band gap (SCAN): 2.27 eV, direct, at Γ."]}, "run_times": {"this_calculation": ["VASP, SCAN single point (10 atoms, 3×3×3 k-mesh, spin-polarised, light settings): 10 min on 4 vCPUs (AMD EPYC).", "VASP, SCAN single point (10 atoms, 100 k-points): 59 min on 16 vCPUs (AMD EPYC).", "The learned potential PET-OMat, finite-difference Hessian to precondition DFT's relaxation (10 atoms): 9 s on 4 vCPUs (Intel Xeon).", "VASP, SCAN relaxation (10 atoms, 3×3×3 k-mesh, 9 steps): 28 min on 16 vCPUs (Intel Xeon).", "VASP, SCAN single point with band energies (10 atoms, 48 k-points, bands at 113 k-points): 36 min on 16 vCPUs (AMD EPYC).", "Together these used 33 vCPU-hours."]}}